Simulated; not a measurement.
{"formula": "Ag3AuSeS", "space_group": "I2_13", "property": "Mössbauer parameters", "of": {"nucleus": "197Au"}, "method": {"name": "r²SCAN", "program": "dft", "known_error": "Those of linear gold(I) were 11 to 38% too small, and those of square-planar gold(III) up to 1.9 mm/s off, most of all where the measured one is near zero."}, "notes": ["Spin–orbit coupling is left out, which can move the gradients at and beside Au. In our tests it moved some heavy elements' by next to nothing, and Bi's in Bi₂Se₃ by over half.", "The remaining notes are on the crystal's structure and ground state.", "r²SCAN puts Cu's and Ag's filled d levels too high, so such a compound's gap is typically 0.6 to 1.1 eV too narrow, and can close."], "values": {"sites": {"Au": {"isomer_shift_mm_per_s": null, "quadrupole_splitting_mm_per_s": -4.56, "Vzz_1e21_V_per_m2": -43.0, "asymmetry": 0, "Vzz_axis": "along ⟨111⟩ (along its bonds to S and Se)"}}}, "structure": {"cell": {"a": 9.905}, "sites": [["Ag", "12b", 0.3694, 0, 0.25], ["Ag", "12b", 0.8633, 0, 0.25], ["Au", "8a", 0.1245, 0.1245, 0.1245], ["Se", "8a", 0.4808, 0.4808, 0.4808], ["S", "8a", 0.2622, 0.2622, 0.2622]], "relaxed_in": "r²SCAN", "starting_structure": "a calculated one from the Materials Project"}, "ground_state": {"method": "r²SCAN", "program": "dft", "energy_above_hull_meV_per_atom": 5, "magnetic_order": "none"}, "notes_on_the_results": {"notes": ["The parameters are for atoms at rest. Velocities are for the γ ray of 77.3 keV. The splitting has the sign of eQVzz, for the ground level's tabulated quadrupole moment Q of +547 mb (Stone, IAEA, INDC(NDS)-0833, 2021).", "At Au the isomer shift comes out as +2.11 mm/s.", "By Löwdin's projections in the DFT code, Au's d orbitals hold 9.69 electrons, and dxy + dx²−y² − (dxz + dyz)/2 − dz² is +0.21, with z along the axis of Vzz. These counts move charge from anions to cations, so they compare only between sites with like neighbours, and to about 0.03 electron. A positive imbalance makes Vzz more positive, but uneven p orbitals, which aren't counted, often outweigh it.", "The isomer shift is against a source in Pt, from the density at the nucleus by a straight line that is fitted to the measured shifts of 12 sites. It misses those by nearly a fifth of their range, so the shift isn't given as a value."]}, "run_times": {"this_property": ["r²SCAN single point with electric field gradients (24 atoms, 5×5×5 k-mesh): 2.0 min on 4 vCPUs (Intel Xeon).", "r²SCAN single point (24 atoms, 5×5×5 k-mesh): 57 s on 4 vCPUs (AMD EPYC).", "Together these used 12 vCPU-minutes."]}}